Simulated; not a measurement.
{"fragment": "WOF4", "formula": "WOF4", "covered_by": "O*, 15 in the cell, or 12.1 a nm²", "face": "tetragonal WSi₂(112)", "about": "Part of a network of reactions for the thermal atomic layer deposition of WSi2 on itself. The slab was cut from the crystal at rev-vdW-DF2's lattice (a = 3.226, c = 7.858 Å), and is 8.4 Å thick, with its lowest 57% of atoms held and Si outermost. In rev-vdW-DF2 it had the lowest surface energy of 19 endings of 9 low-index faces that aren't polar, each in its smallest cell, at chemical potentials midway between those of the film's equilibria with its two neighbouring solids. In rev-vdW-DF2's tests of this slab with Cl, CO and an adatom, a finer k-mesh than the energies' moved an energy of adsorption by up to 0.005 eV (0.3%), a wider cell (where the site was the same) by 0.04 eV (2.4%), and more held layers by 0.09 eV (5.5%), where the percentages are of those energies' mean size. Its outer atoms shift off their symmetric places, in patterns that lie within 0.02 eV a cell of one another. The film is taken to be this form of the crystal, though it may grow in another, or be amorphous.", "method": "Plane-wave PAW DFT in our DFT code. rev-vdW-DF2 made the structures and vibrations, from starts that learned potentials proposed, and r²SCAN+rVV10, optB88-vdW and RPBE are single points on those structures. optB88-vdW is close kin to rev-vdW-DF2, so their agreement shows little. RPBE has no dispersion, so it binds large fragments too weakly, to the slab and to each other. A star marks what is adsorbed. Energies are electronic, with no zero-point energy unless they say so. PET-MAD ran with D3 dispersion. The slab is W24Si60, with its lowest 48 atoms held, in a cell of 1.24 nm² by 27.5 Å, with a dipole correction. Its k-mesh is 2×2 shifted for structures and 3×3 for energies, which are extrapolated from a Gaussian smearing of 0.2 eV. Each energy had a search for lower electronic states. rev-vdW-DF2's also tested for a magnet, and the other methods have spin only where it found one. In a bond or a structure the slab's atoms are marked (s) and the layer's (l), and z is from the slab's highest atom under the layer alone. Atoms count as bonded within 1.22 times the sum of their covalent radii plus 0.1 Å, and hollows of different stacking aren't told apart. Wavenumbers are with the slab held still, so by the reduced mass the stretch of a bond to one of its atoms is too low, by up to about half where that atom is much the lighter. The layer is held still too, so the stretch of a heavy atom's bond to one of its light atoms can be several times too low. The layer's copies are spectators, and whatever the equation names is added to them. Every structure has that same count, which stay whole on the slab but are arranged anew, and its energy is taken against the layer alone, as its own search arranged it, which needn't be the lowest way. What is added can squeeze the spectators into the rest of a small cell, which can cost more than on a wide face at this coverage. Only a metal atom that is added, bare or in a complex, may bond to spectators, and not if one of its ligands is their like. Any other bond to one counts as another species, and so as another step. Whether such a layer would form, or last at a process's temperature, isn't tested here.", "the_layer_alone_in_rev-vdW-DF2": {"copies_by_their_bonds": {"O to 2 Si": 9, "O to 2 Si and 1 W": 6}, "copies_under_a_slab_atom": 3, "it_rebuilds_the_face": "It moves atoms of the slab by up to about 1.4 Å."}, "known_errors": ["Against 9 binding energies of H, O and small molecules on Ru, Rh and Ir, derived from measurements, the mean absolute error was 0.33 eV (29% of the mean size) in rev-vdW-DF2, 0.49 (43%) in r²SCAN+rVV10, 0.33 (29%) in optB88-vdW and 0.29 (25%) in RPBE. In rev-vdW-DF2, all of them were too strong. RPBE's error is mostly that of NH₃ and two alkanes, which it binds too weakly or not at all. In rev-vdW-DF2, 7 differences between them of over 0.2 eV (0.61 on average) were 25% off, and 100% had the right sign. So rev-vdW-DF2 missed our pass mark (0.2 eV and 25%, with differences under 50% off and 85% right in sign). Trends between faces are barely tested. No measured case had a halogen, a precursor or a large ligand, or was on Mo or a compound.", "In all 26 whole reactions that were checked against tabulated enthalpies (of metal halides, carbonyls and RuO₄), all four methods put the way from the gaseous precursor to the film too far uphill, by a mean 1.6 to 1.9 eV a molecule (47% to 57% of the mean size). Their spread doesn't show this error, and how it's shared among the steps is unknown.", "That check is of clean faces. Among spectators only two values were checked, water's binding among O on Ru and CO's barrier to burning among O on Rh (with 0.44 of a layer, against the measured 0.5), and the mean absolute error was 0.18 eV (20% of the mean size) in rev-vdW-DF2, 0.33 (37%) in r²SCAN+rVV10, 0.18 (21%) in optB88-vdW and 0.27 (30%) in RPBE. These are too few for a pass.", "A lower arrangement may exist. A fragment that is no step's reactant has seldom had such a start.", "Of 161 random states and tops on covered faces, a search twice as long from another seed found one lower by over 0.1 eV for 29 (18%), by 1.12 eV at most, and only a higher one for 25. It found one for 1 of the 2 that had none.", "In 14 random cases with no spin in the narrower cells, VASP's r²SCAN+rVV10 gave the saddles' heights over their two ends within 0.008 eV of this program's on average (1.0% of their mean size), and 0.04 eV at worst."], "search": "The learned potential PET-MAD relaxed 112 starts, and then 64 changes to the lowest. The starts brought the free molecule down onto the layer or into a hole in it, or took its poses from the clean face, so a lower form may lie behind a barrier. Some were set aside, as it bonded to a spectator (56 starts); it broke up (15 starts); one of the slab's atoms left its site (4 starts). Another learned potential relaxed the lowest again. DFT relaxed 5 of the proposed structures.", "reaction": "WOF4(g) → WOF4*", "its_energy_eV": {"covered": {"rev-vdW-DF2": -0.6, "r²SCAN+rVV10": -1.03, "optB88-vdW": -0.85, "RPBE": 0.63, "range": "1.66 eV, 214% of their mean size (0.43 eV without RPBE)", "signs": "differ, but only by RPBE's"}, "clean": {"rev-vdW-DF2": -0.56, "r²SCAN+rVV10": -0.63, "optB88-vdW": -0.69, "RPBE": -0.02}}, "rise_from_the_clean_face_eV": {"rev-vdW-DF2": -0.04, "r²SCAN+rVV10": -0.4, "optB88-vdW": -0.16, "RPBE": 0.64, "range": "1.04 eV, 335% of their mean size (0.36 eV without RPBE)", "signs": "differ, but only by RPBE's"}, "in_rev-vdW-DF2": {"bonded": "F to 1 Si (×2)", "bonded_on_the_clean_face": "W to 1 Si", "bonds_to_the_slab_Å": {"F4–Si(s)": [1.84], "F5–Si(s)": [1.74]}, "own_bonds_Å": {"W1–F2": 1.86, "W1–F3": 1.86, "W1–F4": 2.04, "W1–F5": 2.19, "W1–O6": 1.68}, "bader_charge_e": -0.59, "bader_charges_e": {"W1": 2.85, "F2": -0.59, "F3": -0.56, "F4": -0.79, "F5": -0.81, "O6": -0.69}, "work_function_eV": {"the_layer_alone": 5.66, "with_it": 5.8}, "moment_of_the_cell_μB": 0.51, "to_the_nearest_spectators_Å": ["F5–O(l) 2.49", "F4–O(l) 2.50", "W1–O(l) 2.54"], "structure_Å": "W1 0.00 0.00 2.39; F2 1.45 1.16 2.49; F3 -1.36 1.02 3.13; F4 -1.42 -1.15 1.47; F5 1.19 -1.62 1.52; O6 0.23 -0.92 3.77; Si(s) -2.43 -1.35 -0.06; Si(s) 1.92 -1.27 -0.01; O(l) 3.39 -0.82 0.66; O(l) -3.83 -1.16 0.82; O(l) -0.62 1.94 0.87"}, "doubts": ["Some of these results are doubtful; see the notes after them."], "notes_on_the_results": {"doubts": ["WOF4*, with the layer, moves an atom of the slab by about 1.49 Å, so it doesn't simply lie on the face as that was cut.", "In rev-vdW-DF2 1 of 5 starts of WOF4* didn't stay as they were. The lowest of those bonded to a spectator, or changed or pushed off one, 0.34 eV above the given state.", "On PET-MAD 23 of 112 starts of WOF4* broke up, so it may split where it reaches the slab, as most of those starts put it in a ready hole in the layer. Its state is only the lowest that stayed whole."]}, "run_times": ["a search for a fragment's layers with the learned potential PET-MAD (113 atoms): 4,256 s on 16 vCPUs (AMD EPYC).", "anneals by molecular dynamics, and relaxations with a learned potential, and not DFT (99 atoms): 131 s on one shared H100.", "relaxations with a learned potential, and not DFT, 2 runs (99 to 105 atoms): 2 to 3 s each on one shared H100.", "rev-vdW-DF2 relaxation of a slab in our DFT code, 8 runs (99 to 105 atoms): 96 to 497 s each on 16 vCPUs (AMD EPYC, Intel Xeon).", "rev-vdW-DF2 single point on a slab in our DFT code, with a search for lower electronic states, 3 runs (99 atoms): 46 to 852 s each on 16 vCPUs (AMD EPYC, Intel Xeon).", "a search for a fragment's poses with the learned potential PET-MAD (90 atoms): 1,081 s on 16 vCPUs (AMD EPYC).", "a search for a fragment's poses among spectators with the learned potential PET-MAD (105 atoms): 1,049 s on 16 vCPUs (Intel Xeon).", "r²SCAN+rVV10 single point on a slab in our DFT code, with a search for lower electronic states (99 atoms): 189 s on 16 vCPUs (Intel Xeon).", "optB88-vdW single point on a slab in our DFT code, with a search for lower electronic states (99 atoms): 38 s on 16 vCPUs (AMD EPYC).", "RPBE single point on a slab in our DFT code, with a search for lower electronic states (99 atoms): 38 s on 16 vCPUs (AMD EPYC).", "rev-vdW-DF2 single point on a slab in our DFT code, with a search for lower electronic states (105 atoms): 413 s on 32 vCPUs (Intel Xeon).", "rev-vdW-DF2 force constants of an adsorbate by finite differences in our DFT code (105 atoms): 1,182 s on 16 vCPUs (Intel Xeon).", "r²SCAN+rVV10 single point on a slab in our DFT code, with a search for lower electronic states (105 atoms): 666 s on 32 vCPUs (Intel Xeon).", "optB88-vdW single point on a slab in our DFT code, with a search for lower electronic states (105 atoms): 182 s on 32 vCPUs (AMD EPYC).", "RPBE single point on a slab in our DFT code, with a search for lower electronic states (105 atoms): 128 s on 32 vCPUs (AMD EPYC)."]}